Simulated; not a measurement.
{"formula": "CoPt6Cu", "space_group": "Fm-3m", "property": "magnetocrystalline anisotropy and orbital moments", "method": {"name": "r²SCAN with spin–orbit coupling, by second variation with a local stand-in for r²SCAN's exchange–correlation kernel in the spins' response", "program": "dft", "known_error": "We haven't tested its orbital moments against measurements."}, "notes": ["Orbital moments are means over a site's atoms, within atomic spheres, in second variation, and positive where parallel to the atom's spin.", "The finest k-mesh has 343 points, with 74 empty bands and a smearing of 0.1 eV.", "The remaining notes are on the crystal's structure and ground state.", "r²SCAN puts the magnetic metals Cr, Fe and Co too low in energy beside many of their compounds, so one that has been made can seem unstable, most of all where that element is among its competing phases.", "r²SCAN can give a metal moments that are too large, or that the real one lacks, and can choose the wrong order."], "caution": "The crystal's structure or ground state is in some doubt; see the notes after the results.", "values": {"anisotropy_constant_MJ_per_m3": null, "spin_magnetisation_T": 0.32, "orbital_moments_μB": {"spins along a": {"Co": 0.063, "Pt": 0.04, "Cu": 0.012}}}, "measured": ["Measured on CuCoPt6 (alloy, Pm-3m): saturation moment per atom 0.35 μB (5 K, SQUID magnetization at 5 T)."], "structure": {"cell": {"a": 7.733}, "sites": [["Co", "4a", 0, 0, 0], ["Pt", "24d", 0, 0.25, 0.25], ["Cu", "4b", 0.5, 0.5, 0.5]], "relaxed_in": "r²SCAN", "starting_structure": "a calculated one, made by putting other elements into a structure from the Materials Project or the Crystallography Open Database and relaxing it with the learned potential PET-OMat"}, "ground_state": {"method": "r²SCAN", "program": "dft", "energy_above_hull_meV_per_atom": 9, "magnetic_order": "ferromagnetic"}, "notes_on_the_results": {"notes": ["Spin–orbit coupling is added to the collinear state by second variation. In r²SCAN the spin moments within atomic spheres are Co 2.28, Pt 0.19, Cu −0.08 μB.", "The crystal and its order are cubic, so to second order in the coupling no direction is favoured. The fourth-order constant that is left isn't calculated. In a metal it is usually some hundredths of a MJ/m³, but can be much more where an atom has a large orbital moment.", "The remaining notes are on the crystal's structure and ground state.", "The crystal lies 9 meV per atom above another structure of this formula, one from Alexandria in space group P4/mmm.", "Spin–orbit coupling takes the ground state's density of states at the Fermi level from 0.84 to 1.10 per eV per atom. So large a change may come from a sharp peak, and is then unreliable."]}, "run_times": {"this_property": ["r²SCAN single point with force-theorem magnetic anisotropy (8 atoms, 7×7×7 k-mesh, spin-polarised): 42 s on 4 vCPUs (AMD EPYC)."]}}